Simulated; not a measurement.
{"formula": "Mg3WO6", "space_group": "P2_1/c", "property": "Seebeck coefficient against doping and temperature", "of": {"carriers": "electrons"}, "method": {"name": "Boltzmann equation at a constant relaxation time, on HSE06's bands with spin–orbit coupling, as our own script fitted them to its levels and r²SCAN's", "program": "The DFT code and BoltzTraP2 26.3.1", "known_error": "In our only tests with gaps over 1 eV in r²SCAN, on three oxides and TiCoSb, whose gaps reach 2.2 eV, it fell short of all 14 measured coefficients, typically by a third."}, "notes": ["BoltzTraP2 interpolated the bands from 225 k-points that symmetry leaves distinct, and misses further points near the edges by about 2 meV.", "Each mass is that of one parabolic band with as many electrons and the same conductivity or Seebeck coefficient.", "The values without an axis are for grains of all orientations side by side. In so low a symmetry the axes are the conductivity's principal ones, which are found anew at each doping and temperature.", "While one sign of carrier conducts, the coefficient depends on how the relaxation time changes with energy, and not on its length. The second set of values has scattering in proportion to the density of states, which in doped crystals missed measurements by more, nearly always falling short, and sometimes had the wrong sign.", "The highest power factor is sought among the dopings of 10¹⁷ to 10²¹ per cm³ that give the coefficient the carriers' own sign, and leave the Fermi level within 0.5 eV of the gap.", "Doping only moves the Fermi level in the static crystal's bands, which is crude at 10²¹ per cm³. Phonon drag and polarons are left out, and whether the crystal can be so doped or so heated isn't calculated.", "The remaining notes are on the crystal's structure and ground state.", "In a wide-gap oxide of Ti, V, Nb, Ta, Mo or W, the gap in r²SCAN is typically 0 to 15% below the measured edge of absorption, by our tests."], "caution": "The crystal's structure or ground state is in some doubt; see the notes after the results.", "structure": {"cell": {"a": 5.095, "b": 5.3, "c": 9.093, "beta": 123.81}, "sites": [["Mg", "2a", 0, 0, 0], ["Mg", "4e", 0.2287, 0.0527, 0.7363], ["W", "2d", 0.5, 0, 0.5], ["O", "4e", 0.1316, 0.1764, 0.4456], ["O", "4e", 0.2507, 0.6978, 0.4172], ["O", "4e", 0.3925, 0.074, 0.2636]], "relaxed_in": "r²SCAN", "starting_structure": "a calculated one from the Materials Project"}, "values": {"net_doping_per_cm3": [1e+18, 1e+19, 1e+20, 1e+21], "seebeck_coefficient_microvolt_per_K": {"300 K": [-622, -424, -236, -95], "600 K": [-729, -531, -335, -152], "900 K": [-778, -580, -382, -188]}, "seebeck_coefficient_with_scattering_by_density_of_states_microvolt_per_K": {"300 K": [-542, -345, -157, -15], "600 K": [-647, -449, -253, -73], "900 K": [-709, -511, -313, -121]}, "seebeck_coefficient_by_axis_microvolt_per_K": {"best conducting": {"300 K": [-630, -433, -246, -106], "600 K": [-737, -539, -342, -156], "900 K": [-780, -582, -384, -188]}, "second": {"300 K": [-620, -422, -233, -92], "600 K": [-727, -529, -333, -152], "900 K": [-777, -579, -381, -188]}, "third": {"300 K": [-609, -412, -222, -77], "600 K": [-716, -517, -322, -142], "900 K": [-773, -575, -377, -187]}}, "conductivity_over_relaxation_time_1e18_per_ohm_m_s": {"300 K": [0.016, 0.16, 1.5, 11], "600 K": [0.0098, 0.098, 0.95, 7.7], "900 K": [0.0063, 0.062, 0.61, 5.3]}, "conductivity_over_relaxation_time_by_axis_1e18_per_ohm_m_s": {"best conducting": {"300 K": [0.019, 0.19, 1.8, 15], "600 K": [0.013, 0.13, 1.3, 11], "900 K": [0.0084, 0.084, 0.83, 7.3]}, "second": {"300 K": [0.017, 0.17, 1.6, 11], "600 K": [0.01, 0.1, 0.99, 7.9], "900 K": [0.0065, 0.065, 0.64, 5.5]}, "third": {"300 K": [0.011, 0.11, 1.1, 6.8], "600 K": [0.0063, 0.063, 0.61, 4.6], "900 K": [0.0038, 0.038, 0.38, 3.2]}}, "fermi_level_above_the_conduction_band_bottom_eV": {"300 K": [-0.12, -0.06, 0.0, 0.1], "600 K": [-0.32, -0.2, -0.08, 0.06], "900 K": [-0.55, -0.37, -0.19, 0.0]}, "conductivity_mass_in_electron_masses": {"300 K": [1.8, 1.8, 1.9, 2.5], "600 K": [2.9, 2.9, 3.0, 3.7], "900 K": [4.5, 4.5, 4.6, 5.3]}, "seebeck_mass_in_electron_masses": {"300 K": [2.7, 2.7, 2.8, 3.4], "600 K": [3.1, 3.1, 3.1, 3.1], "900 K": [3.0, 3.0, 3.0, 2.9]}, "highest_power_factor_over_relaxation_time_1e10_W_per_m_K2_s": {"300 K": 11, "600 K": 18, "900 K": 19}, "doping_at_that_power_factor_per_cm3": {"300 K": 5e+20, "600 K": 7e+20, "900 K": 9e+20}, "seebeck_coefficient_at_that_power_factor_microvolt_per_K": {"300 K": -130, "600 K": -178, "900 K": -194}, "gap_of_these_bands_eV": 4.6}, "ground_state": {"method": "r²SCAN", "program": "dft", "energy_above_hull_meV_per_atom": 62, "magnetic_order": "none"}, "notes_on_the_results": {"notes": ["The bands are r²SCAN's, corrected by a fit to HSE06's own levels at 41 k-points. Near the edges the fit misses a point that is left out of it by about 3 meV, on average.", "The bands have a gap of 4.60 eV, against a gap of 3.58 eV in r²SCAN with spin–orbit coupling.", "Within 0.3 eV of their bottom, the conduction bands have minima at the zone-boundary point k = (0.5, 0, 0) (one valley), at Γ (one valley), at the zone-boundary point k = (0.5, 0.5, −0.5) (one valley, 0.08 eV higher), at the zone-boundary point k = (0, 0.5, 0.5) (one valley, 0.19 eV higher) and further off at other points. Here k is in the reciprocal axes of the conventional cell. Valleys with a barrier of under 15 meV between them count as one.", "The remaining notes are on the crystal's structure and ground state.", "Another structure of this formula, one from Alexandria in space group R-3, lies 29 meV per atom below the crystal."]}, "run_times": {"this_property": ["r²SCAN+SOC single point with band energies, 6 runs (20 atoms, 54 k-points): from 12 s (bands at 12 k-points) to 37 s (bands at 91 k-points) on 16 vCPUs (AMD EPYC), summing to 2.2 min.", "Gaussian-process model of a hybrid's correction to the bands, 3 runs: 2 to 3 s each on 4 vCPUs (AMD EPYC), summing to 7 s.", "HSE06+SOC single point with band energies, 3 runs (20 atoms, 24 k-points, light settings): from 1.8 min (bands at 9 k-points) to 1.8 min (bands at 12 k-points) on 16 vCPUs (AMD EPYC), summing to 5.4 min.", "BoltzTraP2, band interpolation and Boltzmann transport (20 atoms, 19 bands, 225 irreducible k-points): 11 s on 4 vCPUs (AMD EPYC).", "BoltzTraP2, band interpolation and search for valleys (20 atoms, 19 bands, 225 irreducible k-points): 5 s on 4 vCPUs (AMD EPYC).", "Together these used 2.1 vCPU-hours."]}}